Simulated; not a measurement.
{"formula": "Nb9O21(PO4)", "space_group": "I-4", "property": "point defect", "of": {"defect": "W on Nb's site", "site": ["Nb", "2a", 0, 0, 0]}, "method": {"name": "HSE06 supercell at one k-point, with the atoms held where r²SCAN left them after a search in PBEsol, and corrected for its size", "program": "VASP 6.6.1, with our DFT code for the band gap and the permittivities, and pydefect 0.10.1 for the correction"}, "notes": ["VASP then ran HSE06 on four of the defect's structures and on the perfect cell, with the atoms held. Those are the states that were stable in r²SCAN or might become so, with any other spin that lay lowest in PBEsol but that neither of the two could hold, and the hybrid hasn't tested any other charge. The valence-band top is the perfect cell's highest level, moved by r²SCAN's step from its k-point to the true top, and the gap of 3.7 eV is HSE06's by our DFT code.", "Where W has a partly filled d or f shell, its levels are less sure, since its structures and spins come from semilocal functionals, and a hybrid too can misplace such a shell.", "Only the nearest neighbours are listed, so longer bonds may be left out.", "In such a compound of Nb, HSE06's gap may be too wide as well as too narrow, and the levels' depths err with it.", "The remaining notes are on the crystal's structure and ground state.", "The gap in r²SCAN is typically 20 to 30% too narrow, by our tests."], "caution": "Some of these results are doubtful; see the notes after them.", "structure": {"cell": {"a": 15.671, "c": 3.823}, "sites": [["Nb", "2a", 0, 0, 0], ["Nb", "8g", 0.1093, 0.2181, -0.0068], ["Nb", "8g", 0.1131, 0.6709, -0.0036], ["P", "2c", 0, 0.5, 0.25], ["O", "2b", 0, 0, 0.5], ["O", "8g", 0.0106, 0.7198, -0.0097], ["O", "8g", 0.0508, 0.4352, 0.469], ["O", "8g", 0.053, 0.116, -0.0023], ["O", "8g", 0.1128, 0.252, 0.4912], ["O", "8g", 0.1554, 0.3553, -0.0095], ["O", "8g", 0.1753, 0.7799, 0.0175]], "relaxed_in": "r²SCAN", "starting_structure": "a measured one from the Crystallography Open Database"}, "values": {"host_band_gap_eV": 3.69, "stable_charges": [1, 0, -1], "transition_levels": [{"charges": "+1/0", "above_valence_band_eV": 2.98, "below_conduction_band_eV": 0.71}, {"charges": "0/-1", "above_valence_band_eV": 3.51, "below_conduction_band_eV": 0.18}]}, "ground_state": {"method": "r²SCAN", "program": "our DFT code", "energy_above_hull_meV_per_atom": 0, "magnetic_order": "none"}, "notes_on_the_results": {"notes": ["By its imaginary polar vibration the perfect crystal would distort at 0 K, and these numbers are for the undistorted form.", "Charges from +1 to −1 were calculated, in a supercell of 105 atoms whose images lie 11.5 Å apart. There, at one mean-value k-point, away from Γ, VASP relaxed 13 defect structures with PBEsol, and then, with r²SCAN, the best at each charge that the defect held. A relaxation stops, often at its first step in the second functional, once it is predicted to gain under 4 meV more in the first or 8 meV in the second, and that gain is counted. One that runs out of steps may have up to 50 meV left. The size correction (after Kumagai and Oba) uses a static permittivity taken as 49 to over 200 by axis. In our DFT code's perturbation theory with r²SCAN a polar vibration is imaginary, at 150i cm⁻¹, so the crystal has no static permittivity of its own, and that vibration is taken as real and very soft. Of three sites it is on the one that is lowest at a charge of +1, by 0.12 and 0.25 eV in PBEsol. Its other charges were started only there, and on another site its levels may differ.", "As the Fermi level rises through the gap, the defect's charge goes from +1 to 0, then −1. (+1/0) lies 2.98 eV above the valence-band top and 0.71 eV below the conduction-band bottom. (0/−1) lies 3.51 eV above the valence-band top and 0.18 eV below the conduction-band bottom.", "Counting from the valence-band top, the study from r²SCAN's energies, in the same gap, has (+1/0) at 3.00 eV; (0/−1) unsettled at 3.43 eV. That study's energy at a charge of 0 isn't plain r²SCAN's, whose self-interaction tends to spread a carrier. The trapped electron's energy is taken from its orbital, as calculated in the same structure without that carrier. Not all of that study's levels are settled.", "At a charge of +1, it has 6 O at 1.76 to 1.93 Å, where Nb had 6 O at 1.91 to 2.00 Å. At a charge of 0, with one unpaired electron and 45% of the atoms' spin on one W, it has 6 O at 1.76 to 1.96 Å, where Nb had 6 O at 1.91 to 2.00 Å. At a charge of −1, it has 6 O at 1.77 to 1.95 Å, where Nb had 6 O at 1.91 to 2.00 Å.", "At a charge of −1, HSE06 leaves a force of 0.8 eV/Å, net of any in the perfect cell, on an atom, so that state might gain up to some tenths of an eV by relaxing. With self-interaction taken out, the study in r²SCAN traps an electron 0.69 eV from the conduction-band bottom, at a charge of 0. Methods can differ by half an eV or more on such a carrier, even on one structure.", "Another form of this crystal is 1 meV per atom lower, so this one may be unstable to a distortion that this supercell can't hold."], "on_the_method": {"known_error": "Twenty donors' levels were 0.13 eV from measured ones on average, but the eight deeper than 0.1 eV were 0.3 off and the worst 1.2."}}, "run_times": {"this_property": ["Our DFT code, r²SCAN single point (35 atoms, 24 k-points): 21 s on 4 vCPUs (AMD EPYC).", "Our DFT code, HSE06 single point with band energies (35 atoms, 24 k-points, bands at 4 k-points): 5.2 min on 16 vCPUs (AMD EPYC).", "Our DFT code, r²SCAN single point with band energies (35 atoms, 40 k-points, bands at 4 k-points): 15 s on 16 vCPUs (AMD EPYC).", "Our DFT code, r²SCAN DFPT Γ-point phonons, permittivity and Born charges with their ground state (35 atoms, 40 k-points, further k-points of its own for the field's response): 3.6 min on 16 vCPUs (AMD EPYC).", "pydefect, finite-size charge corrections, 24 runs: 2 to 5 s each on 4 vCPUs, summing to 94 s.", "Its runs, timed or not, include those on the perfect crystal, and the semilocal search for the defect's structures."]}}